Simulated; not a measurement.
{"formula": "AuAs2Te", "space_group": "P2/m", "property": "optical response and colour of a metal", "method": {"name": "r²SCAN", "program": "dft", "known_error": "In our tests on 21 metals, its reflectance near 633 nm missed the measured one by 4 percentage points in the median, but by 19 to 28 in copper, TiN and AuAl₂, and in an earlier test by 38 in VN."}, "notes": ["The spectrum is that of independent particles, without local fields or spin–orbit coupling. The free electrons' damping isn't calculated, but taken as 0.1 eV. The transitions between bands are smeared by 0.1 eV, and their lifetimes, which would smooth peaks and dips, are left out.", "A reflectance is a flat surface's at normal incidence, and the colour is that of its mirror reflection in daylight. They and ε are means over polarisations. The film is free-standing and has that mean ε, and the sunlight is AM1.5G. The sphere is far smaller than the wavelength, and a value for a range is a mean over photon energy.", "r²SCAN puts the filled d bands of Au too high, so any transitions from them begin too low, in a true metal by some tenths of an eV.", "The lowest plasmon is taken as the first energy at which ε₁ rises through zero with an ε₂ under 2, or under 5 if that zero is sharp. The strongest peak of energy loss can lie far higher. Over 8 eV ε₁ often grazes zero, so the plasmon can be many eV wide, and another zero could have counted. Its energy hasn't been tested against measurement."], "structure": {"cell": {"a": 4.833, "b": 3.976, "c": 4.947, "beta": 107.99}, "sites": [["Au", "1a", 0, 0, 0], ["As", "2n", 0.2641, 0.5, 0.8114], ["Te", "1g", 0.5, 0, 0.5]], "relaxed_in": "r²SCAN", "starting_structure": "a calculated one from the Alexandria database"}, "values": {"unscreened_plasma_energy_of_free_electrons_eV": 8.49, "least_unscreened_plasma_energy_over_polarisations_eV": 5.84, "polarisation_of_plasmon_and_onset": "in the direction in which the crystal conducts best", "lowest_plasmon_eV": 17.5, "interband_onset_eV": null, "reflectance_percent": {"450 nm": 75, "550 nm": 76, "633 nm": 79, "650 nm": 79}, "permittivity_at_633_nm": {"ε1": -25, "ε2": 17}, "interband_ε2": {"0.5 eV": 78, "0.75 eV": 56, "1 eV": 41, "1.25 eV": 36, "1.5 eV": 29, "2 eV": 15, "3 eV": 9.0, "5 eV": 3.9}, "plasmonic_quality_−ε1/ε2_at_633_nm": 1.5, "colour_CIELAB": {"L*": 90, "a*": 1, "b*": 1, "C*": 2}, "sunlight_absorbed_by_an_opaque_piece_percent": 20, "daylight_through_a_10_nm_film_percent": 21, "width_of_hyperbolic_range_eV": 0.0, "absorption_of_a_small_sphere_in_water_um2_per_um3": {"400 to 700 nm": 9.1, "700 to 1350 nm": 2.3}, "mean_interband_ε2_from_800_to_2500_nm": 46}, "ground_state": {"method": "r²SCAN", "program": "dft", "energy_above_hull_meV_per_atom": 127, "magnetic_order": "none"}, "notes_on_the_results": {"notes": ["The free electrons' plasma energy is 8.49 eV (9.8 at 26° from c, 9.3 along b and 5.8 at 44° from a). The plasmon is given for light polarised in the direction in which the crystal conducts best. That polarisation's ε₁ first rises through zero at 7.99 eV, but with an ε₂ of 2.9 that is too damped to count as a plasmon. With such a loss a zero counts only if its width is under a fifth of its energy, and this one's width is 1.87 eV. The lowest zero that is sharp, or has little loss, is the plasmon at 17.50 eV.", "For light polarised in the direction in which the crystal conducts best, the ε₂ of the transitions between bands is already over 1 at 0.3 eV, the lowest energy that is looked at, so no onset is given. A clear window, in which it stays under 1 just above the plasmon, is looked for only where the plasmon lies under 5 eV.", "At 633 nm, by axis, ε is −36 + 14i at 31° from c, −34 + 17i along b and −6.0 + 19i at 49° from a. Depending on the polarisation, the reflectance runs from 61 to 89%, a contrast of 28 points.", "The absorption of a small sphere of it in water has no strong, clear peak between 0.5 and 5 eV, but rises to 164 μm² per μm³ by 5 eV. The sphere's plasmon needs ε₁ near −3.5 and a small ε₂."]}, "run_times": {"this_property": ["r²SCAN single point with independent-particle optics (4 atoms, 672 k-points, 336-point k-mesh for the optics, 61 bands, k·p interpolation between the k-points): 91 s on 4 vCPUs (Intel Xeon)."]}}